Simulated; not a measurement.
{"formula": "OsO2", "space_group": "P4_2/mnm", "property": "relaxed structure and ground state", "method": {"name": "revPBE+D3", "program": "dft", "in_general": "The crystal is relaxed with density functional theory in a plane-wave PAW code, using revPBE+D3, with spin. That is revPBE, a GGA functional, with the D3(BJ) correction for dispersion forces. DFT starts from a learned potential's guess (PET-MAD or PET-OMat) where that lies near the starting structure, and from the starting structure too where the guess goes far. A few collinear magnetic orders are tried wherever a moment survives, and the relaxation keeps the starting symmetry unless such an order lowers it. All this is at 0 K, for perfectly ordered crystals, without zero-point energy, spin–orbit coupling or a Hubbard U."}, "values": {"volume_Å3_per_atom": 10.74, "density_g_per_cm3": 11.46, "formation_energy_eV_per_atom": -0.758, "band_gap_eV": 0.0, "magnetic_order": "none"}, "structure": {"cell": {"a": 4.487, "c": 3.2}, "sites": [["Os", "2a", 0, 0, 0], ["O", "4f", 0.3081, 0.3081, 0]], "relaxed_in": "revPBE+D3", "starting_structure": "a measured one from the Crystallography Open Database", "before_relaxation": {"space_group": "P4_2/mnm", "cell": {"a": 4.5, "c": 3.184}, "sites": [["Os", "2a", 0, 0, 0], ["O", "4f", 0.3081, 0.3081, 0]]}}, "measured": ["Measured at an unlisted temperature: a = 4.500 Å and c = 3.184 Å (Baur and Khan, Acta Crystallographica B, 1971; COD 9007542). The relaxed volume is 0.1% smaller. In the measured cell, the relaxed fractional coordinates put every atom within 0.01 Å of its measured place."], "notes_on_the_results": {"notes": ["Relaxed OsO₂: space group P4_2/mnm, 6 atoms in the primitive cell, 10.74 Å³ per atom, 11.46 g/cm³", "Neighbours: Os has 6 O (2 at 1.95 and 4 at 2.01 Å) [OsO₆ octahedron, angles 75 to 105°]. O has 3 Os (1 at 1.95 and 2 at 2.01 Å). The shortest Os–Os distance is 3.20 Å.", "Formation energy: −0.758 eV per atom, from hcp Os (space group P6_3/mmc) and O₂ molecules.", "Magnetism: no moments. No lower state came from starting with parallel or opposed spins.", "Band gap (revPBE+D3): none, so it is a metal. The density of states at the Fermi level, averaged over about 0.1 eV, is 0.45 per eV per atom."]}, "run_times": {"this_calculation": ["revPBE+D3 single point, 13 runs: from 3 s (6 atoms, 300 k-points, light settings) to 8 s (12 atoms, 160 k-points, spin-polarised, light settings) on 4 vCPUs (AMD EPYC), summing to 60 s.", "revPBE+D3 relaxation (6 atoms, 588 k-points, 6 steps): 6 s on 4 vCPUs (AMD EPYC).", "revPBE+D3 single point with band energies (6 atoms, 648 k-points, bands at 312 k-points): 6 s on 4 vCPUs (AMD EPYC).", "s-dftd3, D3 dispersion energies at several volumes (6 atoms): 1 s on 4 vCPUs (AMD EPYC).", "Together these used 4.9 vCPU-minutes."]}}